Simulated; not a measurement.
{"formula": "Pd2GaBi", "space_group": "Pmmn", "property": "Bader charges", "method": {"name": "r²SCAN, with Bader's analysis of the density", "program": "our DFT code", "known_error": "In our tests on over 100 crystals, our DFT code's and VASP's mean charges of an element differed by 0.01 e in the median, and by about 0.3 e at most, in perchlorates, where our DFT code's match a calculation with all the electrons."}, "notes": ["A Bader charge is not an oxidation state: in a salt it's usually smaller, and in an alloy it also counts how the atoms share the space.", "Our own script averages the atoms' charges, and gives any maximum of the density on a bond between two like atoms of a non-metal or metalloid to those atoms.", "Electrons between the atoms, as in an electride, count as an atom's unless the density has a maximum there.", "The values leave out spin–orbit coupling."], "structure": {"origin_choice": 2, "cell": {"a": 4.095, "b": 5.777, "c": 6.518}, "sites": [["Pd", "4e", 0.25, 0.5046, 0.1961], ["Ga", "2a", 0.25, 0.25, 0.8831], ["Bi", "2b", 0.25, 0.75, 0.5917]], "relaxed_in": "r²SCAN", "starting_structure": "a calculated one from the Alexandria database"}, "values": {"mean_charges_e": {"Pd": -0.48, "Ga": 0.55, "Bi": 0.41}, "mean_basin_volumes_Å3": {"Pd": 19.0, "Ga": 14.1, "Bi": 25.0}}, "ground_state": {"method": "r²SCAN", "program": "our DFT code", "energy_above_hull_meV_per_atom": 69, "magnetic_order": "none"}, "run_times": {"this_property": ["Our DFT code, r²SCAN single point with Bader charges (8 atoms, 560 k-points): 37 s on 4 vCPUs (AMD EPYC)."]}}